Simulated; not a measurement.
{"step": "IrF5* → IrF4* + F*", "face": "IrSi(011)", "about": "Part of a network of reactions for the thermal atomic layer deposition of IrSi on itself. The slab was cut from the crystal at rev-vdW-DF2's lattice (a = 5.556, b = 3.295, c = 6.265 Å), and is 7.4 Å thick, with its lowest 50% of atoms held and Si outermost. In rev-vdW-DF2 it had the lowest surface energy, by only 1 to 3%, of 38 endings of 9 low-index faces that aren't polar, each in its smallest cell, at chemical potentials midway between those of the film's equilibria with its two neighbouring solids. In rev-vdW-DF2's tests of this slab with Cl, CO and an adatom, a finer k-mesh than the energies' moved an energy of adsorption by up to 0.03 eV (1.6%), and more held layers by 0.07 eV (4.1%), where the percentages are of those energies' mean size.", "method": "Plane-wave PAW DFT in our DFT code. rev-vdW-DF2 made the structures and vibrations, from starts that learned potentials proposed, and r²SCAN+rVV10, optB88-vdW and RPBE are single points on those structures. optB88-vdW is close kin to rev-vdW-DF2, so their agreement shows little, and RPBE has no dispersion, so it binds large fragments too weakly. A star marks what is adsorbed. Each fragment is alone in its cell on a clean face, where a film that grows is crowded and rough. Energies are electronic, with no zero-point energy unless they say so. The slab is Ir48Si48, with its lowest 48 atoms held, in a cell of 1.57 nm² by 25 Å, with a dipole correction. Its k-mesh is 2×2 shifted for structures and 2×2 shifted for energies, which are extrapolated from a Gaussian smearing of 0.2 eV. Each energy had a search for lower electronic states. rev-vdW-DF2's also tested for a magnet, and the other methods have spin only where it found one. Wavenumbers are with the slab held still, so by the reduced mass the stretch of a bond to one of its atoms is too low, by up to about half where that atom is much the lighter. Reactants and products are each at their lowest found, and apart, from runs that aren't among those timed here. Atoms count as bonded within 1.22 times the sum of their covalent radii plus 0.1 Å, and hollows of different stacking aren't told apart.", "search": "The learned potential PET-MAD began 18 scans and 40 guesses with the bonds half made, and refined the lowest, which it also tried at 24 other places. Another learned potential climbed from 32 copies of the lowest tops. DFT tried 2 of the lowest paths, and a lower one may exist. Moves between sites and conformers are taken to be faster than the step. One calculator jumped between all these structures, which is the likely cause of any warning on its trajectory's energy.", "known_errors": ["Against 15 barriers of small molecules on Ru, Rh, Ir and NiAl, derived from measurements (three are those of functionals that match molecular beams, one of them RPBE), the mean absolute error was 0.41 eV (46% of the mean size) in rev-vdW-DF2, 0.50 (55%) in r²SCAN+rVV10, 0.35 (39%) in optB88-vdW and 0.16 (18%) in RPBE. On average rev-vdW-DF2 put the 7 from the gas 0.56 eV (77%) too low, the 5 splittings on the surface 0.29 eV (31%) too low and the 3 recombinations 0.28 eV (22%) too high. In rev-vdW-DF2, 29 differences between them of over 0.2 eV (0.87 on average) were 58% off, and 86% had the right sign. So rev-vdW-DF2 missed our pass mark (0.2 eV and 25%, with differences under 50% off and 85% right in sign). RPBE met it. Trends between faces are barely tested. No measured case had a halogen, a precursor or a large ligand, or was on Mo or a silicide.", "In all 26 whole reactions that were checked against tabulated enthalpies (of metal halides, carbonyls and RuO₄), all four methods put the way from the gaseous precursor to the film too far uphill, by a mean 1.6 to 1.9 eV a molecule (47% to 57% of the mean size). Their spread doesn't show this error, and how it's shared among the steps is unknown.", "A random 162 steps were searched again on PET-MAD alone, about three times as hard and from another seed. In rev-vdW-DF2 its top was over 0.1 eV lower (about 14% of a typical barrier) in 24, and that much higher in 11. Only 10 of the lower ones were converged saddles that lead to the products, and those were at most 0.5 eV lower.", "As a test of the program alone, VASP made r²SCAN+rVV10 single points on the same structures for 1099 steps of smaller fragments without spin. Its barriers differed from our DFT code's by a mean 0.004 eV (0.6% of their mean size), and by at most 0.03."], "outcome": "The top is a saddle that was converged on DFT's forces, with a negative curvature along its mode. DFT relaxations from its two sides gave the structures before and after it. Those could stop at 0.05 eV/Å, so either may be a shelf and no true minimum.", "top_above_the_reactants_eV": {"rev-vdW-DF2": 0.19, "r²SCAN+rVV10": 0.17, "optB88-vdW": 0.17, "RPBE": 0.13, "range": "0.06 eV, 36% of their mean size (0.02 eV without RPBE)"}, "reaction_energy_eV": {"rev-vdW-DF2": -1.96, "r²SCAN+rVV10": -2.11, "optB88-vdW": -1.98, "RPBE": -1.95, "range": "0.16 eV, 8% of their mean size (0.15 eV without RPBE)", "signs": "agree"}, "rates": {"about": "By transition-state theory, at kT/h over the highest in free energy of the top and the two sides, with no tunnelling, diffusion or count of equivalent paths. Where two fragments meet, a constant is per site, and is to be multiplied by both coverages. The adsorbate's atoms vibrate harmonically on a rigid slab, with imaginary modes and those under 50 cm⁻¹ raised to that, which understates the entropy of what is loosely bound.", "°C": [200, 300, 400], "forward": {"rev-vdW-DF2_zero_point_change_to_the_top_eV": -0.02, "rev-vdW-DF2_prefactor_over_the_top_at_300_°C_per_s": "8.3e+12", "log10_rate_constant_per_s": {"rev-vdW-DF2": [11.0, 11.4, 11.6], "r²SCAN+rVV10": [11.3, 11.6, 11.8], "optB88-vdW": [11.3, 11.6, 11.8], "RPBE": [11.7, 12.0, 12.1], "range": [0.7, 0.6, 0.5], "range_without_RPBE": [0.3, 0.2, 0.2]}}, "backward": {"rev-vdW-DF2_zero_point_change_to_the_top_eV": -0.02, "rev-vdW-DF2_prefactor_over_the_top_at_300_°C_per_s": "8.2e+12", "log10_rate_constant_per_s": {"rev-vdW-DF2": [-9.8, -5.8, -3.0], "r²SCAN+rVV10": [-11.3, -7.0, -4.0], "optB88-vdW": [-9.8, -5.8, -3.0], "RPBE": [-9.0, -5.2, -2.4], "range": [2.3, 1.8, 1.6], "range_without_RPBE": [1.5, 1.2, 1.0]}}}, "in_rev-vdW-DF2": {"apart": {"IrF5*": "Ir to 1 Ir and 2 Si; F to 1 Si (×2)", "IrF4*": "Ir to 1 Ir and 1 Si; F to 1 Si (×2)", "F*": "F to 1 Si"}, "along_the_path": {"before": {"eV_against_the_top_on_the_structures_mesh": -0.2, "parting_Ir1–F5_Å": 2.18, "bonded": "Ir to 1 Ir and 2 Si; F to 1 Si (×2)"}, "top": {"eV_against_the_top_on_the_structures_mesh": 0.0, "parting_Ir1–F5_Å": 2.6, "bonded": "Ir to 1 Ir and 1 Si; F to 1 Si (×2)"}, "after": {"eV_against_the_top_on_the_structures_mesh": -0.22, "parting_Ir1–F5_Å": 3.49, "bonded": "Ir to 1 Ir and 1 Si; F to 1 Si (×2)"}}, "at_the_top": {"bonds_to_the_slab_Å": {"Ir1–Ir(s)": [2.66], "Ir1–Si(s)": [2.96], "F2–Si(s)": [1.72], "F5–Si(s)": [1.64]}, "own_bonds_Å": {"Ir1–F2": 2.18, "Ir1–F3": 1.95, "Ir1–F4": 1.93, "Ir1–F6": 1.92}, "bader_charge_e": -1.91, "bader_charges_e": {"Ir1": 1.4, "F2": -0.79, "F3": -0.58, "F4": -0.57, "F5": -0.84, "F6": -0.53}, "work_function_eV": {"clean": 4.95, "with_it": 5.82}, "d_band_centre_of_the_bonded_atoms_when_clean_eV": -2.08, "moment_of_the_cell_μB": 0.35, "largest_move_of_a_slab_atom_Å": 0.16, "wavenumbers_cm-1": "124i 47 59 88 99 125 137 148 165 197 201 213 309 483 523 535 567 602", "structure_Å": "Ir1 0.00 0.00 1.86; F2 2.18 -0.06 1.83; F3 -1.95 0.06 1.89; F4 0.16 1.89 1.51; F5 -0.27 -2.58 1.76; F6 0.08 -0.78 3.61; Ir(s) 0.10 -0.42 -0.77; Si(s) 2.39 -0.11 0.13; Si(s) -0.16 -2.72 0.13"}}, "run_times": ["a search for a fragment's poses with the learned potential PET-MAD (102 atoms): 1,004 s on 16 vCPUs (AMD EPYC).", "a search for a step's saddles with the learned potential PET-MAD (102 atoms): 1,522 s on 16 vCPUs (AMD EPYC).", "rev-vdW-DF2 search for a saddle and its ends in our DFT code, with the learned potential PET-MAD choosing the steps (102 atoms): 1,675 s on 16 vCPUs (AMD EPYC).", "rev-vdW-DF2 relaxation of a slab in our DFT code (96 atoms): 55 s on 16 vCPUs (AMD EPYC).", "rev-vdW-DF2 single point on a slab in our DFT code, with a search for lower electronic states, 3 runs (96 to 102 atoms): 29 to 668 s each on 16 vCPUs (AMD EPYC).", "r²SCAN+rVV10 single point on a slab in our DFT code, with a search for lower electronic states, 2 runs (96 to 102 atoms): 116 to 865 s each on 16 vCPUs (AMD EPYC).", "optB88-vdW single point on a slab in our DFT code, with a search for lower electronic states, 2 runs (96 to 102 atoms): 31 to 586 s each on 16 vCPUs (AMD EPYC).", "RPBE single point on a slab in our DFT code, with a search for lower electronic states, 2 runs (96 to 102 atoms): 21 to 1,014 s each on 16 vCPUs (AMD EPYC, Intel Xeon).", "searches for saddles and their ends with a learned potential, and not DFT (102 atoms): 26 s on one shared H100.", "rev-vdW-DF2 force constants of an adsorbate by finite differences in our DFT code (102 atoms): 2,400 s on 16 vCPUs (Intel Xeon)."]}